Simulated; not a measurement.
{"material": "Cmcm NiB(010) on Fm-3m HoS(100)", "family": "joints between two conductors", "design": {"substrate": "HoS", "film": "NiB", "fit": 1}, "method": "One abrupt interface between two stoichiometric slabs in vacuum, at 0 K, with the film strained to the substrate. Indices are on the axes of each space group's standard setting. Each crystal was relaxed beforehand in r²SCAN+rVV10 in VASP. The learned potential PET-MAD ranked its faces and endings, and with D3 chose the arrangement, and but for magnetic metals and some other magnets set the film's thinning and inner displacements and each slab's far face, which DFT holds as they are. r²SCAN+rVV10 in our DFT code (PAW, 480 eV, dipole correction) relaxed up to 6 Å on each side of the interface, and the same atoms of each slab alone, for up to three pairs of endings. The values are those of the pair with the highest work of separation less the cost of its two cuts, which is the potential's less what the bare slabs gain in DFT.", "check_against_measurements": {"summary": "The works were compared with published values for 30 pairs. The 6 pairs of solid elements, whose values rest on estimated surface energies, were 0.27 J/m² off (root mean square), but the 24 of a metal on a carbide, nitride or boride, mostly measured as liquid drops and then raised by 28% (the median by which the solid metals' calculated surface energies exceed their liquids' measured surface tensions), were 1.3 J/m² too high on average, and their differences hardly beat predicting none (1.15 against 1.26 J/m²). The work functions of 41 faces, nearly all of elements, were 0.31 eV off, and 0.11 eV too low on average. Works between other compounds, and the distance, are unchecked. About a fifth of the library was added after this comparison: most of its magnets, ordered alloys and semimetals, every crystal of over 24 atoms, and those with Pr, Nd or a noble gas.", "properties": {"work of separation": {"bar": "missed, with an error in a change of 1.18 J/m², against a bar of 0.45 and 1.44 for predicting no change", "least_change_taken_as_resolved": "1.45 J/m²"}, "contact potential": {"bar": "missed, with an error in a change of 0.41 eV, against a bar of 0.30 and 0.82 for predicting no change", "least_change_taken_as_resolved": "0.45 eV"}}}, "warnings": ["The 4f electrons of Ho are held in the core, as for a trivalent atom, by pslibrary's PAW files with an added f projector that was set by agreement with VASP.", "Nothing tests how far the two crystals would react in time, or whether this interface could be grown. Other faces, endings or oxygen contents can give very different values."], "caution": "Some of these results are doubtful; see the notes after them.", "substrate": {"formula": "HoS", "space_group": "Fm-3m", "lattice_lengths_A": [5.457, 5.457, 5.457], "face": "(100)", "cells_in_the_ending": 1, "outer_planes_before_relaxing": "HoS, HoS at 2.7 Å", "on_the_relaxed_bare_face": "each element's outermost atom lies at a depth of 0.0 Å for S and 0.3 Å for Ho", "bare_work_function_eV": 2.33}, "film": {"formula": "NiB", "space_group": "Cmcm", "lattice_lengths_A": [2.908, 7.304, 2.959], "face": "(010)", "cells_in_the_ending": 1, "outer_planes_before_relaxing": "Ni, B at 0.6 Å, B at 1.6 Å, Ni at 2.1 Å", "on_the_relaxed_bare_face": "each element's outermost atom lies at a depth of 0.0 Å for Ni and 0.4 Å for B", "note": "The lattice lengths are the unstrained crystal's, and the bare levels the strained film's.", "bare_work_function_eV": 5.17}, "fit": "9 cells of NiB(010) on 5 of HoS(100), with [001] along [01-3], in 74.5 Å² and 158 atoms; the film is strained by −1.1% and −2.8% in the plane and +1.8% along its normal", "values": {"work_of_separation_J_per_m2": 1.92, "shortest_distance_across_A": 2.54, "contact_potential_eV": 2.84}, "standard_errors": {}, "definitions": {"work_of_separation_J_per_m2": "The energy to part the interface into two relaxed slabs, with the film still strained.", "shortest_distance_across_A": "The shortest distance between an atom of the substrate and one of the film.", "contact_potential_eV": "The film's work function less the substrate's, on the bare faces that join."}, "search": ["the learned potential PET-MAD, with D3's dispersion, relaxed 32 placings, and has a work of separation of 1.99 J/m² for this one", "HoS ends, before relaxing and in one cell of its face, in HoS, HoS at 2.7 Å", "NiB ends, before relaxing and in one cell of its face, in Ni, B at 0.6 Å, B at 1.6 Å, Ni at 2.1 Å", "the potential has no spin, and was given Y in place of Ho"], "other_endings": [], "bonding": "shortest distance across 2.54 Å (Ni–Ho, the film's atom first); contacts within 1.17 times their covalent radii and 0.7 Å of both atoms' shortest: Ni–Ho 14.8 per nm² at 2.54–3.39 Å, B–Ho 5.4 per nm² at 2.84–2.90 Å", "structure": {"cell_A": [[3.859, 7.718, 0.0], [-7.718, 3.859, 0.0], [0.0, 0.0, 38.4]], "symbols": "Ho S Ho S Ho S Ho S Ho S Ho S Ho S Ho S Ho S Ho S Ho S Ho S Ho S Ho S Ho S Ho S Ho S Ho S Ho S Ho S Ho S Ho S Ho S Ho S Ho S Ni B B Ni Ni B B Ni Ni B B Ni Ni B B Ni Ni B B Ni Ni B B Ni Ni B B Ni Ni B B Ni Ni B B Ni Ni B B Ni Ni B B Ni Ni B B Ni Ni B B Ni Ni B B Ni Ni B B Ni Ni B B Ni Ni B B Ni Ni B B Ni Ni B B Ni Ni B B Ni Ni B B Ni Ni B B Ni Ni B B Ni Ni B B Ni Ni B B Ni Ni B B Ni Ni B B Ni", "substrate_atoms": 50, "positions_from_the_learned_potential_A": [[-3.86, 3.86, 7.75], [-1.93, 5.79, 7.44], [-1.93, 5.79, 10.32], [-3.86, 3.86, 10.39], [-3.86, 3.86, 13.11], [-1.93, 5.79, 13.11], [-1.93, 5.79, 15.82], [-3.86, 3.86, 15.96], [-3.83, 3.96, 19.22], [-1.92, 5.81, 18.54], [-3.86, 7.72, 7.75], [-1.93, 9.65, 7.44], [-1.93, 9.65, 10.32], [-3.86, 7.72, 10.39], [-3.86, 7.72, 13.11], [-1.93, 9.65, 13.11], [-1.93, 9.65, 15.83], [-3.86, 7.72, 15.95], [-3.94, 7.74, 19.25], [-1.91, 9.64, 18.55], [-0.0, 0.0, 7.75], [-5.79, 5.79, 7.44], [-5.79, 5.79, 10.32], [-0.0, 0.0, 10.39], [0.0, 0.0, 13.11], [-5.79, 5.79, 13.11], [-5.79, 5.79, 15.8], [-3.86, 11.57, 15.95], [-3.79, 11.53, 19.26], [-5.79, 5.78, 18.49], [-0.0, 3.86, 7.75], [1.93, 5.79, 7.44], [1.93, 5.79, 10.32], [-0.0, 3.86, 10.39], [-0.0, 3.86, 13.11], [1.93, 5.79, 13.11], [1.93, 5.78, 15.83], [-0.0, 3.86, 15.96], [-0.03, 3.75, 19.22], [1.9, 5.78, 18.55], [-0.0, 7.72, 7.75], [-1.93, 1.93, 7.44], [-1.93, 1.93, 10.32], [-0.0, 7.72, 10.39], [-0.0, 7.72, 13.11], [-1.93, 1.93, 13.11], [-1.93, 1.93, 15.82], [0.0, 7.72, 15.96], [-0.01, 7.72, 19.12], [-1.95, 1.9, 18.55], [0.66, 8.96, 30.96], [-3.84, 3.17, 30.54], [-0.63, 9.6, 29.48], [-5.13, 3.81, 28.87], [-0.63, 9.6, 27.36], [-5.13, 3.81, 26.79], [-1.92, 10.24, 25.77], [-3.84, 3.16, 25.2], [0.67, 8.95, 23.69], [-3.83, 3.15, 23.09], [-0.62, 9.6, 22.03], [-5.16, 3.81, 21.62], [-1.91, 3.81, 30.96], [-2.56, 5.74, 30.54], [-3.2, 4.45, 29.48], [-3.85, 6.38, 28.87], [-3.2, 4.45, 27.36], [-3.84, 6.38, 26.79], [-4.48, 5.09, 25.77], [-2.55, 5.74, 25.2], [-1.92, 3.81, 23.68], [-2.55, 5.74, 23.07], [-3.2, 4.43, 22.0], [-3.89, 6.31, 21.6], [-0.63, 6.38, 30.96], [-1.27, 8.31, 30.54], [-1.91, 7.03, 29.48], [-2.56, 8.96, 28.87], [-1.92, 7.03, 27.36], [-2.56, 8.96, 26.79], [-3.2, 7.67, 25.77], [-1.27, 8.32, 25.2], [-0.63, 6.39, 23.69], [-1.3, 8.33, 23.09], [-1.95, 7.05, 22.03], [-2.57, 9.02, 21.55], [3.23, 7.67, 30.96], [-1.27, 1.88, 30.54], [1.95, 8.31, 29.48], [-2.56, 2.52, 28.87], [1.94, 8.31, 27.36], [-2.56, 2.52, 26.79], [0.66, 8.95, 25.77], [-1.28, 1.88, 25.2], [3.23, 7.67, 23.68], [-1.28, 1.89, 23.07], [1.99, 8.28, 22.01], [-2.57, 2.51, 21.54], [0.66, 2.52, 30.96], [0.02, 4.45, 30.54], [-0.63, 3.17, 29.48], [-1.28, 5.1, 28.87], [-0.63, 3.17, 27.36], [-1.27, 5.1, 26.79], [-1.92, 3.81, 25.77], [0.01, 4.46, 25.2], [0.65, 2.55, 23.71], [-0.0, 4.47, 23.1], [-0.64, 3.2, 22.0], [-1.26, 5.11, 21.54], [1.95, 5.1, 30.96], [1.3, 7.03, 30.54], [0.66, 5.74, 29.48], [0.01, 7.67, 28.87], [0.65, 5.74, 27.36], [0.02, 7.67, 26.79], [-0.63, 6.39, 25.77], [1.31, 7.02, 25.2], [1.95, 5.09, 23.69], [1.34, 7.01, 23.08], [0.65, 5.74, 22.04], [0.02, 7.67, 21.66], [-1.91, 10.24, 30.96], [-6.41, 4.45, 30.54], [-3.2, 10.89, 29.48], [0.01, 1.24, 28.87], [-3.2, 10.89, 27.36], [0.02, 1.24, 26.79], [3.23, 7.67, 25.77], [-6.42, 4.46, 25.21], [-1.93, 10.25, 23.69], [-6.44, 4.46, 23.13], [-3.25, 10.93, 22.01], [0.07, 1.33, 21.6], [-4.48, 5.1, 30.96], [-5.13, 7.03, 30.54], [-5.77, 5.74, 29.48], [1.3, 3.81, 28.87], [-5.78, 5.74, 27.36], [1.3, 3.81, 26.79], [0.65, 2.53, 25.77], [-5.12, 7.02, 25.21], [-4.47, 5.08, 23.71], [-5.1, 7.02, 23.13], [-5.77, 5.74, 22.11], [1.33, 3.81, 21.62], [-3.2, 7.67, 30.96], [-3.84, 9.6, 30.54], [-4.49, 8.31, 29.48], [2.58, 6.38, 28.87], [-4.49, 8.31, 27.36], [2.59, 6.38, 26.79], [1.94, 5.1, 25.77], [-3.84, 9.6, 25.2], [-3.2, 7.67, 23.69], [-3.85, 9.6, 23.08], [-4.45, 8.27, 22.01], [2.6, 6.31, 21.54]], "relaxed_positions_A": [[-3.86, 3.86, 7.75], [-1.93, 5.79, 7.44], [-1.93, 5.79, 10.32], [-3.86, 3.86, 10.39], [-3.86, 3.86, 13.11], [-1.93, 5.79, 13.11], [-1.92, 5.77, 15.85], [-3.86, 3.86, 15.94], [-3.82, 3.95, 19.12], [-1.92, 5.82, 18.53], [-3.86, 7.72, 7.75], [-1.93, 9.65, 7.44], [-1.93, 9.65, 10.32], [-3.86, 7.72, 10.39], [-3.86, 7.72, 13.11], [-1.93, 9.65, 13.11], [-1.94, 9.65, 15.85], [-3.86, 7.71, 15.93], [-3.93, 7.74, 19.18], [-1.91, 9.64, 18.55], [-0.0, 0.0, 7.75], [-5.79, 5.79, 7.44], [-5.79, 5.79, 10.32], [-0.0, 0.0, 10.39], [0.0, 0.0, 13.11], [-5.79, 5.79, 13.11], [-5.79, 5.79, 15.85], [-3.86, 11.58, 15.93], [-3.8, 11.54, 19.18], [-5.79, 5.78, 18.5], [-0.0, 3.86, 7.75], [1.93, 5.79, 7.44], [1.93, 5.79, 10.32], [-0.0, 3.86, 10.39], [0.0, 3.86, 13.11], [1.93, 5.79, 13.11], [1.94, 5.78, 15.85], [0.0, 3.86, 15.94], [-0.03, 3.77, 19.12], [1.9, 5.79, 18.55], [-0.0, 7.72, 7.75], [-1.93, 1.93, 7.44], [-1.93, 1.93, 10.32], [-0.0, 7.72, 10.39], [0.0, 7.72, 13.11], [-1.93, 1.93, 13.11], [-1.94, 1.94, 15.85], [-0.0, 7.72, 15.92], [-0.0, 7.71, 19.0], [-1.94, 1.89, 18.54], [0.66, 8.96, 30.91], [-3.84, 3.17, 30.49], [-0.63, 9.6, 29.43], [-5.14, 3.81, 28.82], [-0.63, 9.6, 27.31], [-5.13, 3.81, 26.74], [-1.92, 10.25, 25.71], [-3.84, 3.16, 25.13], [0.67, 8.95, 23.62], [-3.82, 3.16, 23.0], [-0.62, 9.6, 21.98], [-5.16, 3.82, 21.52], [-1.91, 3.81, 30.91], [-2.56, 5.74, 30.49], [-3.2, 4.45, 29.43], [-3.85, 6.38, 28.82], [-3.21, 4.46, 27.31], [-3.84, 6.38, 26.74], [-4.48, 5.09, 25.72], [-2.55, 5.74, 25.13], [-1.92, 3.81, 23.61], [-2.55, 5.73, 22.98], [-3.2, 4.43, 21.9], [-3.89, 6.32, 21.51], [-0.63, 6.38, 30.91], [-1.27, 8.31, 30.49], [-1.91, 7.03, 29.43], [-2.56, 8.96, 28.82], [-1.92, 7.03, 27.31], [-2.56, 8.96, 26.74], [-3.2, 7.67, 25.72], [-1.27, 8.32, 25.13], [-0.63, 6.39, 23.62], [-1.3, 8.33, 23.01], [-1.95, 7.05, 21.96], [-2.57, 9.0, 21.44], [3.23, 7.67, 30.91], [-1.27, 1.88, 30.49], [1.94, 8.31, 29.43], [-2.56, 2.52, 28.82], [1.94, 8.31, 27.31], [-2.56, 2.52, 26.74], [0.66, 8.95, 25.71], [-1.28, 1.88, 25.13], [3.23, 7.67, 23.62], [-1.28, 1.89, 22.97], [1.98, 8.29, 21.95], [-2.57, 2.52, 21.42], [0.66, 2.53, 30.91], [0.02, 4.45, 30.49], [-0.63, 3.17, 29.43], [-1.28, 5.1, 28.82], [-0.63, 3.17, 27.31], [-1.27, 5.1, 26.74], [-1.92, 3.81, 25.71], [0.01, 4.47, 25.13], [0.64, 2.55, 23.64], [-0.01, 4.46, 23.0], [-0.63, 3.19, 21.9], [-1.27, 5.1, 21.43], [1.95, 5.1, 30.91], [1.3, 7.03, 30.49], [0.66, 5.74, 29.43], [0.01, 7.67, 28.82], [0.65, 5.74, 27.31], [0.02, 7.67, 26.74], [-0.63, 6.39, 25.71], [1.31, 7.02, 25.13], [1.96, 5.09, 23.62], [1.33, 7.01, 23.0], [0.65, 5.74, 21.97], [0.01, 7.67, 21.54], [-1.91, 10.24, 30.91], [-6.42, 4.45, 30.49], [-3.2, 10.89, 29.43], [0.01, 1.24, 28.82], [-3.21, 10.89, 27.31], [0.02, 1.24, 26.74], [3.23, 7.67, 25.72], [-6.42, 4.46, 25.14], [-1.93, 10.25, 23.62], [-6.44, 4.46, 23.05], [-3.23, 10.92, 21.93], [0.07, 1.31, 21.51], [-4.49, 5.1, 30.91], [-5.13, 7.03, 30.49], [-5.77, 5.74, 29.43], [1.3, 3.81, 28.82], [-5.78, 5.74, 27.31], [1.3, 3.81, 26.74], [0.65, 2.53, 25.71], [-5.13, 7.02, 25.14], [-4.47, 5.08, 23.64], [-5.11, 7.03, 23.05], [-5.77, 5.74, 22.05], [1.33, 3.8, 21.52], [-3.2, 7.67, 30.91], [-3.84, 9.6, 30.49], [-4.49, 8.31, 29.43], [2.58, 6.38, 28.82], [-4.49, 8.31, 27.31], [2.59, 6.38, 26.74], [1.95, 5.1, 25.71], [-3.84, 9.6, 25.12], [-3.2, 7.67, 23.62], [-3.85, 9.6, 22.98], [-4.46, 8.28, 21.92], [2.6, 6.33, 21.43]], "largest_force_eV_per_A": 0.044}, "notes_on_the_results": {"known_limit": "Where our DFT code holds a lanthanide's 4f shell in the core, it uses pslibrary's PAW files with an added f projector. That projector was set by agreement with VASP, so a repeat in VASP isn't wholly independent. "}, "run_times": ["structure search with the learned potential PET-MAD and D3 (158 atoms): 288 s on 16 vCPUs (AMD EPYC).", "r²SCAN+rVV10 relaxation of a slab in our DFT code, 3 runs (50 to 158 atoms): 38 to 278 s each on 16 vCPUs (AMD EPYC).", "r²SCAN+rVV10 single point of a slab in our DFT code, 3 runs (50 to 158 atoms): 14 to 445 s each on 16 vCPUs (AMD EPYC)."]}